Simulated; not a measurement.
{"formula": "MgZnSn2As4", "space_group": "I-4", "property": "point defect", "of": {"defect": "Zn vacancy"}, "method": {"name": "HSE06 supercell at one k-point, with the atoms held where r²SCAN+rVV10 left them after a search in PBEsol, and corrected for its size", "program": "VASP 6.6.1, with our DFT code for the band gap and the permittivities, our DFT code for the step to the valence-band top, and pydefect 0.10.1 for the correction", "known_error": "This sort of defect wasn't checked systematically, but donors' levels deeper than 0.1 eV were 0.3 eV from measured ones on average, and anion vacancies' 0.5 eV. Any check of this hybrid's levels against measurement, here or in the notes, used r²SCAN's step from the supercell's highest filled level to the valence-band top. None was repeated with the hybrid's own step, which is used here. That step is calculated in our DFT code, and is taken to be the same in VASP."}, "notes": ["Charges from +2 to −2 were calculated, in a supercell of 48 atoms whose images lie 11.1 Å apart. There, at one mean-value k-point, away from Γ, VASP relaxed 17 defect structures with PBEsol, and then, with r²SCAN+rVV10, the best at each charge that the defect held. A relaxation stops, often at its first step in the second functional, once it is predicted to gain under 4 meV more in the first or 8 meV in the second, and that gain is counted. One that runs out of steps may have up to 50 meV left. The size correction (after Kumagai and Oba) uses a static permittivity of 13.6 to 14.1 by axis.", "At a charge of 0 or above, the vacancy's holes can bond the anions around it in many ways. So further starting structures brought those anions together, or moved one towards the empty site. The most promising new structures, if any, were also relaxed in r²SCAN+rVV10, and count where it finds them clearly lower. A still lower one isn't ruled out."], "caution": "Some of these results are doubtful; see the notes after them.", "structure": {"cell": {"a": 5.942, "c": 11.848}, "sites": [["Mg", "2a", 0, 0, 0], ["Zn", "2c", 0, 0.5, 0.25], ["Sn", "2b", 0, 0, 0.5], ["Sn", "2d", 0, 0.5, 0.75], ["As", "8g", 0.2376, 0.2593, 0.1288]], "relaxed_in": "r²SCAN+rVV10", "starting_structure": "a calculated one from the Open Quantum Materials Database"}, "values": {"host_band_gap_eV": 0.97, "stable_charges": [0, -2], "transition_levels": [{"charges": "0/-2", "above_valence_band_eV": 0.39, "below_conduction_band_eV": 0.59}]}, "ground_state": {"method": "r²SCAN+rVV10", "program": "our DFT code", "energy_above_hull_meV_per_atom": 8, "magnetic_order": "none"}, "notes_on_the_results": {"notes": ["VASP then ran HSE06 on two of the defect's structures and on the perfect cell, with the atoms held. Those are the states that were stable in r²SCAN or might become so, and the hybrid hasn't tested any other charge. The valence-band top is the perfect cell's highest level, moved by HSE06's own step from its k-point to the true top, and the gap of 1.0 eV is HSE06's by our DFT code. These values leave out spin–orbit coupling, which narrows the ground state's gap by 0.08 eV. The step from the perfect cell's highest filled level to the valence-band top is 0.20 eV, by two HSE06 runs in our DFT code on r²SCAN+rVV10's structures: the perfect supercell at its one k-point, and the crystal's own cell on a k-mesh. Having only one k-point shifts that level, usually downwards through the exact exchange, and counting the step from it cancels that error.", "As the Fermi level rises through the gap, the defect's charge goes from 0 to −2. (0/−2) lies 0.39 eV above the valence-band top and 0.59 eV below the conduction-band bottom. It takes more than one electron at once (negative U), and there the charge −1 lies 0.29 eV higher by a hydrogen-like estimate. No positive state was found to be stable in the gap.", "Counting from the valence-band top, the study from r²SCAN+rVV10's energies, in the same gap, has (0/−2) at 0.33 eV.", "At a charge of −2, its 4 nearest As (at first 2.47 Å away) move about 0.3 Å inwards. At a charge of 0, one As atom nearby moves 2.4 Å, into the empty site, and then has 3 As at 2.48 to 2.53 Å.", "At a charge of 0 it has in effect become As on Zn's site beside a vacancy of As. No barrier to that change was calculated, so a plain vacancy may persist, with other levels. Only the nearest neighbours are listed, so longer bonds may be left out.", "The remaining notes are on the crystal's structure and ground state.", "At its size, the gap in r²SCAN+rVV10 is typically 20 to 40% too narrow, by our tests, and can be under half the real one."]}, "run_times": {"this_property": ["Our DFT code, r²SCAN single point, 2 runs (8 atoms): 8 s (4×4×4 k-mesh) and 13 s (200 k-points) on 4 vCPUs.", "Our DFT code, r²SCAN single point with band energies, 3 runs (8 atoms): from 9 s (5×5×5 k-mesh, bands at 4 k-points) to 29 s (128 k-points, bands at 97 k-points) on 4 vCPUs (AMD EPYC), summing to 49 s.", "Our DFT code, HSE06 single point with band energies (8 atoms, 75 k-points, bands at 1 k-point): 51 s on 16 vCPUs (AMD EPYC).", "Our DFT code, r²SCAN DFPT Γ-point phonons, permittivity and Born charges with their ground state (8 atoms, 200 k-points, further k-points of its own for the field's response): 2.3 min on 16 vCPUs (AMD EPYC).", "pydefect, finite-size charge corrections, 14 runs: 2 to 3 s each on 4 vCPUs, summing to 31 s.", "Our DFT code, HSE06 single point of the perfect supercell for the step to the valence-band top (48 atoms, 1 k-point): 19 s on 16 vCPUs (Intel Xeon).", "Our DFT code, HSE06 single point with band edges for the step to the valence-band top (8 atoms, 125 k-points): 22 s on 16 vCPUs (Intel Xeon).", "Its runs, timed or not, include those on the perfect crystal, and the semilocal search for the defect's structures."]}}